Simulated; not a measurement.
{"formula": "Zn4O(AsO4)2", "space_group": "P2_1/c", "property": "point defect", "of": {"defect": "interstitial As"}, "method": {"name": "DD-RSH-CAM supercell at one k-point, with the atoms held where r²SCAN left them after a search in PBEsol, and corrected for its size", "program": "VASP 6.6.1, with our DFT code for the band gap and the permittivities, and pydefect 0.10.1 for the correction"}, "notes": ["Charges from +3 to +1 were calculated, in a supercell of 120 atoms whose images lie 10.4 Å apart. There, at one mean-value k-point, away from Γ, VASP relaxed twelve defect structures with PBEsol, and then, with r²SCAN, the best at each charge that the defect held. A relaxation stops, often at its first step in the second functional, once it is predicted to gain under 4 meV more in the first or 8 meV in the second, and that gain is counted. One that runs out of steps may have up to 50 meV left. The size correction (after Kumagai and Oba) uses a static permittivity of 8.8 to 14.5 by axis.", "Only its likeliest places were calculated, so a lower one may have been missed. Only the nearest neighbours are listed, so longer bonds may be left out.", "In our tests on nine oxides of Zn, Cd or main-group metals, DD-RSH-CAM's gap was always wider than the measured one, by 0.7 eV on average. So this gap may be too wide, and levels may lie nearer one edge or both than is given.", "The remaining notes are on the crystal's structure and ground state.", "The gap of an oxide of Zn, Cd, In or tetravalent Sn in r²SCAN is often half the real one."], "caution": "Some of these results are doubtful; see the notes after them.", "structure": {"cell": {"a": 9.798, "b": 8.184, "c": 10.41, "beta": 120.9}, "sites": [["Zn", "4e", 0.0162, 0.1927, 0.0059], ["Zn", "4e", 0.295, 0.7428, 0.9578], ["Zn", "4e", 0.3457, 0.1816, 0.5226], ["Zn", "4e", 0.3986, 0.0207, 0.8453], ["As", "4e", 0.0013, 0.5166, 0.2146], ["As", "4e", 0.3431, 0.5048, 0.7348], ["O", "4e", 0.022, 0.0001, 0.1363], ["O", "4e", 0.055, 0.6572, 0.8867], ["O", "4e", 0.1053, 0.1709, 0.4043], ["O", "4e", 0.1931, 0.5725, 0.2838], ["O", "4e", 0.2604, 0.6631, 0.6154], ["O", "4e", 0.278, 0.1799, 0.1547], ["O", "4e", 0.3246, 0.5244, 0.8869], ["O", "4e", 0.4545, 0.0147, 0.6927], ["O", "4e", 0.4947, 0.1742, 0.0087]], "relaxed_in": "r²SCAN", "starting_structure": "a measured one from the Crystallography Open Database"}, "values": {"host_band_gap_eV": 5.72, "stable_charges": null, "transition_levels": [{"charges": "+3/+1", "above_valence_band_eV": 3.5, "below_conduction_band_eV": 2.22}, {"charges": "+1/0", "above_valence_band_eV": null, "below_conduction_band_eV": null}]}, "ground_state": {"method": "r²SCAN", "program": "our DFT code", "energy_above_hull_meV_per_atom": 0, "magnetic_order": "none"}, "notes_on_the_results": {"notes": ["VASP then ran DD-RSH-CAM on three of the defect's structures and on the perfect cell, with the atoms held. Those are the states that were stable in r²SCAN or might become so, and the hybrid hasn't tested any other charge. The valence-band top is the perfect cell's highest level, moved by r²SCAN's step from its k-point to the true top, and the gap of 5.7 eV is DD-RSH-CAM's by our DFT code. DD-RSH-CAM's share of exact exchange falls from 100% at short range to 28% at long range, which is the inverse of the crystal's electronic permittivity, and is half way between at 0.3 Å.", "The study in r²SCAN has these doubts. No charge more negative than +1 was calculated. The defect may rearrange again to take more carriers, so which of those are stable isn't known. The hybrid ran only on its structures, so a level beside a charge of 0 isn't settled here either.", "As the Fermi level rises through the gap, the defect's charge seems to go from +3 to +1, then 0. (+3/+1) lies 3.50 eV above the valence-band top and 2.22 eV below the conduction-band bottom. It takes more than one electron at once (negative U), and there the charge +2 lies 0.91 eV higher. (+1/0) is shallow: no supercell had that charge, and a hydrogen-like model with a calculated band mass of 0.31 free-electron masses binds it by roughly 0.035 eV. No negative state was found to be stable in the gap.", "Counting from the valence-band top, the study from r²SCAN's energies, in HSE06's gap of 3.8 eV, has (+3/+1) at 1.99 eV; (+1/0) shallow, about 0.035 eV from the conduction-band bottom by a hydrogen-like model. That puts (+3/+1) 1.82 eV below HSE06's conduction-band bottom. Not all of that study's levels are settled.", "At a charge of +3, it has 3 O at 1.84 to 1.92 Å, and 2 Zn atoms have moved 1.0 to 1.2 Å away from it. At a charge of +1, it has 3 O at 1.70 to 1.99 Å, and one O atom has moved 1.9 Å off its site.", "At a charge of +1, DD-RSH-CAM leaves a force of 1.8 eV/Å, net of any in the perfect cell, on an atom, so that state might gain up to some tenths of an eV by relaxing.", "No run was made at a charge of 0, so a deeper state there isn't ruled out. No run was made at a negative charge, since the search stops where PBEsol shows no level of the defect's own for more electrons, so such a state isn't ruled out. The search stops at a charge of +3, though the defect has more electrons to lose. So a level may be missing where the Fermi level is low. No search was made for a distortion that traps its electron on the host's atoms, and one so light is taken to stay free.", "Another form of this crystal is 1 meV per atom lower, so this one may be unstable to a distortion that this supercell can't hold."], "on_the_method": {"known_error": "This sort of defect wasn't checked systematically, but donors' levels deeper than 0.1 eV were 0.4 eV from measured ones on average, and anion vacancies' 0.2 eV."}}, "run_times": {"this_property": ["Our DFT code, r²SCAN DFPT permittivity and Born charges with their ground state (60 atoms, 24 k-points, further k-points of its own for the field's response): 3.0 min on 16 vCPUs (AMD EPYC).", "Our DFT code, RPA@r²SCAN dielectric matrix at one q-point with its ground state (60 atoms, 1 k-point, 2,988 empty bands, 100 eV screening cutoff): 3.4 min on 16 vCPUs (AMD EPYC).", "Our DFT code, DD-RSH-CAM single point (60 atoms, 20 k-points): 15 min on 32 vCPUs (AMD EPYC).", "Our DFT code, DD-RSH-CAM's screened stand-in single point with band energies (60 atoms, 20 k-points, bands at 1 k-point): 58 min on 32 vCPUs (AMD EPYC).", "Our DFT code, r²SCAN single point (60 atoms, 16 k-points): 12 s on 16 vCPUs (AMD EPYC).", "Our DFT code, HSE06 single point with band energies (60 atoms, 20 k-points, bands at 1 k-point): 49 min on 32 vCPUs (AMD EPYC).", "Our DFT code, r²SCAN single point with band energies (60 atoms, 36 k-points, bands at 4 k-points): 19 s on 16 vCPUs (AMD EPYC).", "Our DFT code, r²SCAN DFPT Γ-point phonons, permittivity and Born charges with their ground state (60 atoms, 24 k-points, further k-points of its own for the field's response): 12 min on 16 vCPUs (AMD EPYC).", "pydefect, finite-size charge corrections, 18 runs: 2 to 4 s each on 4 vCPUs, summing to 51 s.", "Its runs, timed or not, include those on the perfect crystal, and the semilocal search for the defect's structures."]}}